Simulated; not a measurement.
{"formula": "Ca(OH)2", "space_group": "P-3m1", "property": "relaxed structure and ground state", "method": {"name": "SCAN", "program": "VASP 6.6.1", "in_general": "The crystal is relaxed with density functional theory in VASP, a plane-wave PAW code, using SCAN, a meta-GGA functional, with spin. DFT starts from a learned potential's guess (PET-MAD or PET-OMat) where that lies near the starting structure, and from the starting structure too where the guess goes far. A few collinear magnetic orders are tried wherever a moment survives, and the relaxation keeps the starting symmetry unless such an order lowers it. All this is at 0 K, for perfectly ordered crystals, without zero-point energy, spin–orbit coupling, a Hubbard U or long-range dispersion forces. VASP gives the energies, forces and stresses, and our own optimiser moves the atoms and the cell, with the stress corrected for the finite cutoff."}, "values": {"volume_Å3_per_atom": 10.6, "density_g_per_cm3": 2.32, "formation_energy_eV_per_atom": -2.036, "band_gap_eV": 4.85, "least_direct_gap_eV": 4.85, "magnetic_order": "none"}, "structure": {"cell": {"a": 3.572, "c": 4.795}, "sites": [["Ca", "1a", 0, 0, 0], ["O", "2d", "1/3", "2/3", 0.2383], ["H", "2d", "1/3", "2/3", 0.4389]], "relaxed_in": "SCAN", "starting_structure": "a measured one from the Crystallography Open Database", "before_relaxation": {"space_group": "P-3m1", "cell": {"a": 3.589, "c": 4.911}, "sites": [["Ca", "1a", 0, 0, 0], ["O", "2d", "1/3", "2/3", 0.2341], ["H", "2d", "1/3", "2/3", 0.4285]]}}, "measured": ["Measured at an unlisted temperature: a = 3.589 Å and c = 4.911 Å (Acta Crystallographica B 49, 812, 1993; COD 1001769). The relaxed volume is 3.3% smaller. In the measured cell, the relaxed fractional coordinates put every atom within 0.06 Å of its measured place."], "notes_on_the_results": {"notes": ["Relaxed Ca(OH)₂: space group P-3m1, 5 atoms in the primitive cell, 10.60 Å³ per atom, 2.32 g/cm³", "Neighbours: Ca has 6 O at 2.36 Å [CaO₆ octahedron, angles 82 to 98°]. O has 1 H at 0.96 Å and 3 Ca at 2.36 Å. H has 1 O at 0.96 Å, and faces 3 O at 2.58 Å (O–H···O 127°). The shortest Ca–Ca distance is 3.57 Å.", "The strongest bonds, judged by their lengths, form layers, and the shortest contact between those is H–H at 2.14 Å. Between atoms other than H it is O–O at 3.25 Å.", "Formation energy: −2.036 eV per atom, from fcc Ca (space group Fm-3m), O₂ molecules and H₂ molecules.", "Magnetism: no moments survive from a start with parallel spins.", "Band gap (SCAN): 4.85 eV, direct, at Γ."]}, "run_times": {"this_calculation": ["VASP, SCAN single point (5 atoms, 100 k-points, spin-polarised, light settings): 35 s on 4 vCPUs (AMD EPYC).", "The learned potential PET-OMat, finite-difference Hessian to precondition DFT's relaxation, 2 runs (5 atoms): 9 to 15 s each on 4 vCPUs.", "VASP, SCAN relaxation, 2 runs (5 atoms): 69 s (100 k-points, 4 steps) and 84 s (525 k-points, 3 steps) on 4 vCPUs (AMD EPYC).", "VASP, SCAN single point with band energies (5 atoms, 240 k-points, bands at 134 k-points): 78 s on 4 vCPUs (AMD EPYC).", "Together these used 19 vCPU-minutes."]}}